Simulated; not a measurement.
{"formula": "Ba3Zr2S7", "space_group": "P4_2/mnm", "property": "relaxed structure and ground state", "method": {"name": "vdW-DF2", "program": "VASP 6.6.1", "in_general": "The crystal is relaxed with density functional theory in VASP, a plane-wave PAW code, using vdW-DF2, a nonlocal van der Waals functional, with spin. DFT starts from a learned potential's guess (PET-MAD or PET-OMat) where that lies near the starting structure, and from the starting structure too where the guess goes far. A few collinear magnetic orders are tried wherever a moment survives, and the relaxation keeps the starting symmetry unless such an order lowers it. All this is at 0 K, for perfectly ordered crystals, without zero-point energy, spin–orbit coupling or a Hubbard U. VASP gives the energies, forces and stresses, and our own optimiser moves the atoms and the cell, with the stress corrected for the finite cutoff."}, "structure": {"cell": {"a": 7.276, "c": 25.943}, "sites": [["Ba", "4f", 0.2475, 0.2475, 0], ["Ba", "8j", 0.2645, 0.2645, 0.1824], ["Zr", "8j", 0.2515, 0.2515, 0.4003], ["S", "4e", 0, 0, 0.1142], ["S", "4e", 0, 0, 0.4187], ["S", "4g", 0.2034, 0.7966, 0], ["S", "8h", 0, 0.5, 0.0958], ["S", "8j", 0.2138, 0.2138, 0.3021]], "relaxed_in": "vdW-DF2", "starting_structure": "a measured one from the Crystallography Open Database", "before_relaxation": {"space_group": "P4_2/mnm", "cell": {"a": 7.057, "c": 25.371}, "sites": [["Ba", "4f", 0.2462, 0.2462, 0], ["Ba", "8j", 0.2605, 0.2605, 0.1815], ["Zr", "8j", 0.2503, 0.2503, 0.4002], ["S", "4e", 0, 0, 0.1089], ["S", "4e", 0, 0, 0.4159], ["S", "4g", 0.2141, 0.7859, 0], ["S", "8h", 0, 0.5, 0.0955], ["S", "8j", 0.2218, 0.2218, 0.302]]}}, "values": {"volume_Å3_per_atom": 28.61, "density_g_per_cm3": 3.96, "formation_energy_eV_per_atom": -2.106, "band_gap_eV": 1.0, "least_direct_gap_eV": 1.08, "magnetic_order": "none"}, "measured": ["Measured at 153 K: a = 7.057 Å and c = 25.371 Å (Hung et al., Acta Crystallographica C, 1997; COD 2006288). The relaxed volume is 8.7% larger. In the measured cell, the relaxed fractional coordinates put every atom within 0.14 Å of its measured place."], "notes_on_the_results": {"notes": ["Relaxed Ba₃Zr₂S₇: space group P4_2/mnm, 48 atoms in the primitive cell, 28.61 Å³ per atom, 3.96 g/cm³", "Neighbours: Ba1 has 12 S at 3.30 to 4.01 Å [distorted BaS₁₂ cuboctahedron]. Ba2 has 9 S (7 at 3.15 to 3.57 and 2 at 4.03 Å). Zr has 6 S (2 at 2.57, 2 at 2.58 and 2 at 2.63 Å) [ZrS₆ octahedron]. S1 and S3 have 2 Zr at 2.58 to 2.63 Å (160 to 163° apart) and 4 Ba (2 at 3.25 to 3.30 and 2 at 3.91 to 4.01 Å). S2 and S4 have 2 Zr at 2.57 to 2.63 Å (159 to 176° apart) and 4 Ba at 3.35 to 3.58 Å. S5 has 1 Zr at 2.58 Å and 5 Ba (1 at 3.15, 2 at 3.30 and 2 at 4.03 Å).", "Formation energy: −2.106 eV per atom, from bcc Ba (space group Im-3m), hcp Zr (space group P6_3/mmc) and orthorhombic S₈ (space group Fddd).", "Magnetism: no moments survive from a start with parallel spins.", "Band gap (vdW-DF2): 1.00 eV, indirect, from M to Γ. The least direct gap is 1.08 eV, at Γ."]}, "run_times": {"this_calculation": ["The learned potential PET-MAD, first guess at the structure, which DFT may not use (48 atoms): 22 s on 4 vCPUs (AMD EPYC).", "VASP, vdW-DF2 single point, 3 runs (48 atoms): from 6.9 min (9 k-points, spin-polarised, light settings) to 20 min (32 k-points) on 32 vCPUs, summing to 38 min.", "The learned potential PET-OMat, finite-difference Hessian to precondition DFT's relaxation (48 atoms): 12 s on 4 vCPUs (AMD EPYC).", "VASP, vdW-DF2 relaxation (48 atoms, 16 k-points, 5 steps): 99 min on 32 vCPUs (AMD EPYC).", "VASP, vdW-DF2 single point with band energies (48 atoms, 16 k-points, bands at 33 k-points): 36 min on 32 vCPUs (Intel Xeon).", "Together these used 93 vCPU-hours."]}}